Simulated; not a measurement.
{"formula": "Mn6O5F7", "space_group": "P1", "property": "Bader charges", "method": {"name": "r²SCAN+U (U = 1.7 eV on Mn), with Bader's analysis of the density", "program": "our DFT code", "known_error": "In our tests on over 100 crystals, our DFT code's and VASP's mean charges of an element differed by 0.01 e in the median, and by about 0.3 e at most, in perchlorates, where our DFT code's match a calculation with all the electrons."}, "notes": ["Sites are numbered by element in the order of the structure's list, and are given only where an element's atoms differ by 0.05 e or more.", "A Bader charge is not an oxidation state: in a salt it's usually smaller, and in an alloy it also counts how the atoms share the space.", "Our own script averages the atoms' charges, and gives any maximum of the density on a bond between two like atoms of a non-metal or metalloid to those atoms.", "The remaining notes are on the crystal's structure and ground state.", "In our tests on five chlorides and bromides, the gap in r²SCAN with a U was up to 1.5 eV too narrow. We have tested no fluoride, whose gap may be several eV too narrow.", "r²SCAN+U can choose the wrong magnetic order, or give one to a crystal that really has none."], "caution": "The crystal's structure or ground state is in some doubt; see the notes after the results.", "structure": {"cell": {"a": 4.689, "b": 5.671, "c": 7.699, "alpha": 86.88, "beta": 88.57, "gamma": 85.44}, "sites": [["Mn", "1a", 0, 0, 0], ["Mn", "1a", 0.0078, 0.3682, 0.6785], ["Mn", "1a", 0.4431, 0.5147, 0.9956], ["Mn", "1a", 0.4818, 0.8445, 0.672], ["Mn", "1a", 0.5236, 0.1836, 0.3335], ["Mn", "1a", 0.9776, 0.6975, 0.3316], ["O", "1a", 0.1805, 0.7157, 0.1063], ["O", "1a", 0.1943, 0.0629, 0.7746], ["O", "1a", 0.2794, 0.5538, 0.7754], ["O", "1a", 0.7895, 0.6531, 0.5642], ["O", "1a", 0.8061, 0.9785, 0.2262], ["F", "1a", 0.1967, 0.4054, 0.4208], ["F", "1a", 0.2823, 0.2145, 0.1124], ["F", "1a", 0.304, 0.9021, 0.4458], ["F", "1a", 0.6717, 0.4889, 0.2112], ["F", "1a", 0.6838, 0.8082, 0.8918], ["F", "1a", 0.7161, 0.1697, 0.5736], ["F", "1a", 0.7622, 0.3, 0.9145]], "relaxed_in": "r²SCAN+U (U = 1.7 eV on Mn)", "starting_structure": "a calculated one from the Materials Project"}, "values": {"mean_charges_e": {"Mn": 1.87, "O": -1.14, "F": -0.79}, "charges_of_unlike_sites_e": {"Mn1": 1.88, "Mn2": 1.88, "Mn3": 1.91, "Mn4": 1.92, "Mn5": 1.77, "Mn6": 1.87}, "mean_basin_volumes_Å3": {"Mn": 8.3, "O": 13.3, "F": 12.4}}, "ground_state": {"method": "r²SCAN+U", "program": "our DFT code", "energy_above_hull_meV_per_atom": 55, "magnetic_order": "ferromagnetic"}, "notes_on_the_results": {"notes": ["The remaining notes are on the crystal's structure and ground state.", "Another structure of this formula, one from the Materials Project in space group C2, lies 18 meV per atom below the crystal."]}, "run_times": {"this_property": ["Our DFT code, r²SCAN+U single point with Bader charges (18 atoms, 192 k-points, spin-polarised): 2.9 min on 16 vCPUs (Intel Xeon)."]}}